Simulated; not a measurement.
{"formula": "Mg2Ni3Cu", "space_group": "R-3m", "property": "relaxed structure and formation energy", "method": {"name": "r²SCAN", "program": "dft", "known_error": "On alloys and other crystals with few anions or none in our tests, it missed measured formation enthalpies by 0.05 eV per atom and volumes by 1.5% on average. Its competing phases and elements may have used any of our builds. Put on one zero, their energies agreed within 0.13 meV per atom in nine of ten, but about one magnetic run in fifty ended in another state."}, "notes": ["A learned potential took the relaxation's first steps, and DFT finished it. No distortion of lower symmetry was looked for, except any that an order of spins or orbitals brings, so the crystal may be unstable against one.", "The hull is built from a list of measured and predicted phases of these elements, in the same method. Most of those were relaxed by a learned potential and then loosely by DFT, which in a few left the potential's cell as it was.", "In our tests the cohesive energies of 22 transition metals missed by 0.4 eV per atom on average, and a compound carries its elements' errors in proportion.", "The states at the Fermi level are averaged over about 0.1 eV.", "The formation energy is relative to hcp Mg, ferromagnetic fcc Ni and fcc Cu.", "Our list of phases has no other structure of this formula, so none was compared."], "values": {"formation_energy_eV_per_atom": -0.138, "energy_above_hull_meV_per_atom": 19, "cohesive_energy_eV_per_atom": 3.68, "band_gap_eV": 0.0, "states_at_fermi_level_per_eV_per_atom": 0.71, "unenhanced_sommerfeld_coefficient_mJ_per_K2_per_mol_of_atoms": 1.68, "density_g_per_cm3": 6.09, "volume_Å3_per_atom": 13.09, "magnetic_order": "none", "dimensions_of_bonding": 3, "is_polar": false, "nearest_neighbours_Å": {"Ni–Ni": 2.4, "Ni–Cu": 2.41, "Mg–Ni": 2.81}, "neighbours": {"Mg": "9 Ni (6 at 2.81 and 3 at 2.83 Å), 3 Cu at 2.82 Å and 4 Mg (1 at 2.92 and 3 at 2.95 Å)", "Ni": "4 Ni at 2.40 Å, 2 Cu at 2.41 Å and 6 Mg (4 at 2.81 and 2 at 2.83 Å) [icosahedron]", "Cu": "6 Ni at 2.41 Å and 6 Mg at 2.82 Å [icosahedron]"}, "lowest_mixture_of_other_formulas": [{"formula": "MgNi2", "space_group": "P6_3/mmc", "share_of_atoms": 0.667, "formation_energy_eV_per_atom": -0.167, "structure_is_from": "the Materials Project"}, {"formula": "Mg2NiCu3", "space_group": "R-3m", "share_of_atoms": 0.333, "formation_energy_eV_per_atom": -0.137, "structure_is_from": "Alexandria"}], "energy_above_that_mixture_meV_per_atom": 19}, "structure": {"cell": {"a": 4.803, "c": 11.794}, "sites": [["Mg", "6c", 0, 0, 0.3763], ["Ni", "9d", 0.5, 0, 0.5], ["Cu", "3a", 0, 0, 0]], "relaxed_in": "r²SCAN", "before_relaxation": {"source": "a calculated one from the Alexandria database", "space_group": "R-3m", "cell": {"a": 4.864, "c": 11.866}, "sites": [["Mg", "6c", 0, 0, 0.376], ["Ni", "9d", 0.5, 0, 0.5], ["Cu", "3a", 0, 0, 0]]}}, "notes_on_the_results": {"notes": ["The relaxed crystal is itself among the listed phases, one from Alexandria.", "Weak moments appear on a coarse mesh of k-points, but not on the finest."]}, "run_times": {"relaxation_and_ground_state": ["The learned potential PET-OMat, first guess at the structure, which DFT may not use (6 atoms): 8 s on 4 vCPUs (Intel Xeon).", "r²SCAN single point, 10 runs: from 7 s (6 atoms, 5×5×5 k-mesh, spin-polarised) to 30 s (6 atoms, 10×10×10 k-mesh, spin-polarised) on 4 vCPUs (AMD EPYC), summing to 2.8 min.", "r²SCAN single point, 3 runs (12 atoms, spin-polarised, light settings): from 13 s to 37 s (both of those: 256 k-points) on 16 vCPUs (AMD EPYC), summing to 72 s.", "r²SCAN relaxation (6 atoms, 8×8×8 k-mesh, spin-polarised, 5 steps): 9 s on 16 vCPUs (AMD EPYC).", "r²SCAN single point with band energies (6 atoms, 8×8×8 k-mesh, bands at 288 k-points): 17 s on 4 vCPUs (AMD EPYC).", "Together these used 34 vCPU-minutes."]}}